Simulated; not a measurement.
{"formula": "CuSO4", "space_group": "P-1", "property": "relaxed structure and formation energy", "method": {"name": "r²SCAN", "program": "dft", "known_error": "On oxides and halides in our tests, it missed measured formation enthalpies by 0.07 eV per atom and volumes by 1% on average. Its competing phases and elements may have used any of our builds. Put on one zero, their energies agreed within 0.13 meV per atom in nine of ten, but about one magnetic run in fifty ended in another state."}, "notes": ["The hull is built from a list of measured and predicted phases of these elements, in the same method. Most of those were relaxed by a learned potential and then loosely by DFT, which in a few left the potential's cell as it was.", "In our tests the cohesive energies of 22 transition metals missed by 0.4 eV per atom on average, and a compound carries its elements' errors in proportion.", "A label such as Cu1 counts that element's sites, in the structure's order.", "The formation energy is relative to fcc Cu, orthorhombic S₈ and O₂ molecules.", "Its gap is called direct or indirect in the zone of the magnetic cell, which is twice as large as the crystal's primitive cell and folds its bands.", "r²SCAN can choose the wrong magnetic order, or give one to a crystal that really has none."], "caution": "Some of these results are doubtful; see the notes after them.", "structure": {"cell": {"a": 4.64, "b": 4.805, "c": 7.391, "alpha": 69.92, "beta": 84.8, "gamma": 75.14}, "sites": [["Cu", "1a", 0, 0, 0], ["Cu", "1h", 0.5, 0.5, 0.5], ["S", "2i", 0.0871, 0.341, 0.2671], ["O", "2i", 0.1627, 0.0533, 0.219], ["O", "2i", 0.1912, 0.5784, 0.1068], ["O", "2i", 0.2386, 0.5613, 0.7093], ["O", "2i", 0.2439, 0.2749, 0.4477]], "relaxed_in": "r²SCAN", "before_relaxation": {"source": "a calculated one from the Alexandria database", "space_group": "P-1", "cell": {"a": 4.671, "b": 4.832, "c": 7.729, "alpha": 72.06, "beta": 84.16, "gamma": 75.02}, "sites": [["Cu", "1a", 0, 0, 0], ["Cu", "1h", 0.5, 0.5, 0.5], ["S", "2i", 0.0817, 0.361, 0.2586], ["O", "2i", 0.1353, 0.071, 0.2138], ["O", "2i", 0.1949, 0.5815, 0.104], ["O", "2i", 0.2409, 0.5156, 0.7139], ["O", "2i", 0.2469, 0.2888, 0.4279]]}}, "values": {"formation_energy_eV_per_atom": -1.201, "energy_above_hull_meV_per_atom": 18, "cohesive_energy_eV_per_atom": 4.24, "band_gap_eV": 1.53, "gap_is_direct": false, "least_direct_gap_eV": 1.55, "density_g_per_cm3": 3.54, "volume_Å3_per_atom": 12.47, "magnetic_order": "antiferromagnetic", "kind_of_order_is_decided_in_this_method": true, "net_moment_μB_per_formula_unit": 0.0, "dimensions_of_bonding": 3, "is_polar": false, "nearest_neighbours_Å": {"S–O": 1.48, "Cu–O": 1.9}, "neighbours": {"Cu1 and Cu2": "4 O at 1.90 to 1.97 Å [CuO₄ square, angles 87 to 93°]", "S": "4 O (3 at 1.48 and 1 at 1.49 Å)", "O1, O2, O3 and O4": "1 S at 1.48 to 1.49 Å and 1 Cu at 1.90 to 1.97 Å (S–O–Cu 125 to 135°)"}, "lowest_mixture_of_other_formulas": [{"formula": "CuS2O7", "space_group": "P-1", "share_of_atoms": 0.556, "formation_energy_eV_per_atom": -1.213, "structure_is_by_analogy": true}, {"formula": "Cu2O(SO4)", "space_group": "C2/m", "share_of_atoms": 0.444, "formation_energy_eV_per_atom": -1.089, "structure_is_from": "the Materials Project"}], "energy_above_that_mixture_meV_per_atom": -43}, "measured": ["Measured on CuSO4 (Pnma): cohesive energy 2385.2 kJ/mol (standard enthalpy of atomisation at 298 K).", "Measured on CuSO4 (Pnma): cohesive energy 2385.2 kJ/mol (298 K).", "Measured on CuSO4 (chalcocyanite, Pnma): density 3.89 g/cm³ (calculated from the cell, X-ray cell).", "Measured on CuSO4 (orthorhombic, Pnma): formation enthalpy -771.4 kJ/mol.", "Measured on CuSO4 (chalcocyanite, Pnma): formation enthalpy -184.36 kcal/mol, or -1.3324 eV/atom.", "Measured on CuSO4 (chalcocyanite, Pnma): formation enthalpy -184.36 kcal/mol.", "Measured on CuSO4 (Pnma): volume 11.36 Å³/atom (diffraction).", "Measured on CuSO4 (Pnma): volume 11.27 Å³/atom (100 K, diffraction)."], "notes_on_the_results": {"notes": ["DFT reaches this structure both by itself and after a learned potential has taken the relaxation's first steps. No distortion of lower symmetry was looked for, except any that an order of spins or orbitals brings, so the crystal may be unstable against one.", "Through its 4 O, each Cu shares corners with 4 S. Through its 4 O, S shares corners with 4 Cu.", "The crystal lies 18 meV per atom above another structure of this formula, a measured one (COD 9009830) in space group Pnma. That structure has a formation energy of −1.219 eV per atom and 11.3 Å³ per atom, and is listed with 24 atoms in its primitive cell. On its own mesh of k-points, that structure's gap is 1.1 eV in r²SCAN (a full calculation may find another magnetic order, and a gap that differs by about 1 eV).", "Without a U, the gap in r²SCAN of a compound with moments on an open d shell can be several times too narrow."]}, "run_times": {"relaxation_and_ground_state": ["The learned potential PET-MAD, first guess at the structure, which DFT may not use (12 atoms): 12 s on 4 vCPUs (Intel Xeon).", "r²SCAN single point, 8 runs (12 atoms): from 9 s (48 k-points, light settings) to 18 s (75 k-points, spin-polarised) on 4 vCPUs, summing to 1.8 min.", "r²SCAN single point, 14 runs (spin-polarised): from 6 s (24 atoms, 32 k-points, light settings) to 23 s (24 atoms, 160 k-points) on 16 vCPUs (AMD EPYC), summing to 2.5 min.", "r²SCAN relaxation, 4 runs (12 atoms, spin-polarised): from 10 s (75 k-points, 2 steps) to 24 s (75 k-points, 10 steps) on 16 vCPUs (AMD EPYC), summing to 66 s.", "r²SCAN single point with band energies, 3 runs (24 atoms, 160 k-points, spin-polarised): from 22 s (bands at 30 k-points) to 38 s (bands at 170 k-points) on 16 vCPUs (AMD EPYC), summing to 92 s.", "Together these used 89 vCPU-minutes."]}}